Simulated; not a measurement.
{"property": "XPS core-level shifts at a defect", "host": "cubic BN", "formula": "BN", "space_group": "F-43m", "defect": "B on a site of N", "symbol": "B_N(-2)", "charge": -2, "series": ["Core-level shifts of the host's atoms around native defects in cubic BN"], "method": "Every value is calculated by DFT, and not measured, in the plane-wave PAW program VASP 6.6.1. The cell has 216 sites, on a lattice from r²SCAN in our DFT code, with one mean-value k-point, a cutoff of 410 eV and the PAW files B_GW and N. The start is the lowest state of this charge in an earlier search of many sites, shapes and spins, in r²SCAN and HSE06. Its relaxation is in the meta-GGA r²SCAN, as a closed shell. That state's bonds, charges and core levels are used to choose at most three atoms, within 5.5 Å of the defect. On that structure, r²SCAN, the screened hybrid HSE06 and the GGA PBEsol give each one's binding energy as the difference of two total energies (ΔSCF), without and with a whole core hole. Its electron leaves the cell, the valence electrons relax, and the atoms and the other core electrons are held. The hole has no spin, and there is no spin–orbit coupling. Such an energy holds a constant of the PAW file, so only its shift is given, from a reference in the same supercell. Our own code aligns each cell with the perfect one by its far atoms' core levels, and takes out the potential of a charged defect's images, as Kumagai and Oba's point charges (Phys. Rev. B 89, 195205) in the crystal's calculated static permittivity. Bader charges are from critic2, with the smooth valence density summed in the whole density's basins, so they can differ from all-electron ones. The warm-ups start from neutral atoms' density, which in a charged cell draws a harmless warning from VASP's mixer (BRMIX).", "definitions": "A positive shift is to a higher binding energy. It's that between two peaks of one sample, with one Fermi level, in the limit of few defects. A defect that moves the Fermi level also moves all the peaks together, which isn't counted. A charged defect's own potential is counted, with no screening by free carriers or by a nearby defect of the other sign. The initial-state part is from the Kohn–Sham core level in the ground state, and the screening part is the rest, which is negative where the electrons screen the hole better than at the reference. The final state is the one that an SCF with a closed shell reached, and there are no satellites, widths or intensities. Few atoms lie beside a dilute defect, so a shift doesn't show that its peak could be seen. A small v is a vacancy.", "lab_check": "This method missed its lab check, whose mark was a mean miss of 25%. On 36 shifts of a host's atom with one or two known bonds changed, r²SCAN's mean miss was 0.63 eV, or 56% of the measured shifts' mean size (59% in HSE06 and 52% in PBEsol). Of the 34 that were measured at 0.3 eV or more, it gave 33 the right sign and 1 almost no shift, but it gave the smaller shift of Si–H in silicon the wrong sign. All are lines of O, C, Si, Ge or As, so no metal's line was checked, and none was measured at a lone defect in a bulk crystal. They are of the same bond at a surface, at an interface or in a film, where its strain, screening and charge differ. Our shift was too large in 13 of the 14 where our defect was charged (mostly O–H), and too small in 15 of the 22 where it was neutral. On 6 shifts between two forms of a guest, mostly in heavily doped or implanted samples, r²SCAN's mean miss was 2.55 eV (89%), with every sign right. Most of that miss is from two shifts in SiO₂ between forms of opposite charge, which it made about 2.5 times too large.", "known_error": "In our tests in r²SCAN, a cell about twice as large moved 35 shifts at 16 charged defects by a mean 0.02 eV (1.5% of their mean size) and at most 0.08, and 12 shifts at 6 neutral ones by a mean 0.04 eV (6%) and at most 0.15, at a deep defect in silicon. A cutoff of 600 eV with harder PAW files for the light elements moved 20 shifts by a mean 0.01 eV (0.7%). Like atoms' core levels in the perfect cells differ by up to 0.04 eV, and mostly by under 0.01, so a shift of under 0.1 eV means little. Searching 47 defects again, with three times the random moves, found a state that was over 0.1 eV lower at 5 of their 154 stable charges (3%), all in oxides.", "notes": ["In our test on one pair of gas molecules, the frozen core of this PAW file for B made the B 1s shift 7% larger than all-electron ΔSCF's in PySCF."], "lines": [{"line": "B 1s", "atom": "B1", "which": "part of the defect itself, on no site of B's own or sharing one", "neighbours_in_r²SCAN": "4 B at 1.58 Å", "against": "the line of B in the perfect crystal", "shift_eV": {"r²SCAN": -10.08, "HSE06": -10.2, "PBEsol": -9.61}, "agreement_between_methods": "The three methods agree on the sign. They span 0.59 eV, or 6% of their mean size.", "parts_in_r²SCAN_eV": {"initial_state": -9.58, "screening": -0.5}, "alignment_and_images_included_in_r²SCAN_eV": -1.06, "reference_sites_in_r²SCAN": [{"neighbours": "4 N at 1.56 Å", "Bader_charge_e": 2.19}]}, {"line": "N 1s", "atom": "N11", "which": "of the N at and around the defect, the one with the largest initial-state shift, which is on or near a site of its own, 2.6 Å from the nearest part of the defect", "neighbours_in_r²SCAN": "4 B at 1.52 to 1.60 Å", "against": "the line of N in the perfect crystal", "shift_eV": {"r²SCAN": -1.63, "HSE06": -1.65, "PBEsol": -1.62}, "agreement_between_methods": "The three methods agree on the sign. They span 0.03 eV, or 2% of their mean size.", "parts_in_r²SCAN_eV": {"initial_state": -1.6, "screening": -0.03}, "alignment_and_images_included_in_r²SCAN_eV": -1.01, "reference_sites_in_r²SCAN": [{"neighbours": "4 B at 1.56 Å", "Bader_charge_e": -2.19}]}], "structure_in_r²SCAN": {"shape": "One B lies on a 4-fold site of N, with 4 B at 1.58 Å.", "largest_force_eV_per_Å": 0.01, "triplet_above_the_closed_shell_at_this_structure_and_k_point_eV": 3.52, "nearest_and_most_shifted_atoms": {"columns": "atom, x, y and z (Å from the defect's middle), and initial-state shift (eV; B 1s and N 1s) from its own site in the perfect crystal, or for one of the defect's own atoms from its reference", "rows": ["B1 0.000 0.000 0.000 -9.58", "B2 -0.909 -0.909 -0.911 -3.70", "B3 -0.909 0.911 0.910 -3.70", "B4 0.911 -0.909 0.910 -3.70", "B5 0.911 0.911 -0.910 -3.69", "N6 -1.838 0.000 1.838 -1.60", "N7 0.000 -1.838 1.838 -1.60", "N8 -1.838 -1.838 0.000 -1.60", "N9 0.001 1.839 1.838 -1.60", "N10 1.839 0.001 1.838 -1.60", "N11 -1.838 0.001 -1.839 -1.60", "N12 1.839 -1.838 -0.001 -1.60", "N13 0.001 -1.838 -1.839 -1.60", "N14 -1.838 1.839 -0.001 -1.60", "N15 1.839 1.839 0.000 -1.59", "N16 0.000 1.839 -1.839 -1.59"]}, "primitive_cell_Å": ["1.8049 -1.8049 0.0000", "-1.8049 0.0000 -1.8049", "1.8049 1.8049 0.0000"], "supercell_matrix": [[-3, 0, 3], [-3, 0, -3], [-3, -6, -3]], "nearest_image_Å": 10.8}, "run_times": ["r²SCAN relaxation in VASP, with core levels and a triplet's single point (216 atoms): 542 s on 16 vCPUs (AMD EPYC).", "r²SCAN relaxation of the perfect cell in VASP, with core levels (216 atoms): 154 s on 16 vCPUs (AMD EPYC).", "r²SCAN single point in VASP, and its Bader charges in critic2, 2 runs (216 atoms): 164 to 168 s each on 16 vCPUs (AMD EPYC).", "r²SCAN single points without a core hole and with each, in VASP, from a semilocal warm-up, 3 runs (216 atoms): 161 to 410 s each on 16 vCPUs (AMD EPYC).", "HSE06 single point without a core hole, in VASP, from a semilocal warm-up, 2 runs (216 atoms): 369 to 555 s each on 16 vCPUs (AMD EPYC, Intel Xeon).", "HSE06 single point with a core hole, in VASP, from a semilocal warm-up, 4 runs (216 atoms): 319 to 511 s each on 16 vCPUs (AMD EPYC, Intel Xeon).", "PBEsol single points without a core hole and with each, in VASP, from a semilocal warm-up, 3 runs (216 atoms): 101 to 226 s each on 16 vCPUs (AMD EPYC).", "PBEsol single point without a core hole, in VASP, from a semilocal warm-up (216 atoms): 150 s on 16 vCPUs (AMD EPYC)."]}